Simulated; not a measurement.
{"formula": "CaPdZn2", "space_group": "Cmcm", "property": "optical response and colour of a metal", "method": {"name": "r²SCAN", "program": "dft", "known_error": "In our tests on 21 metals, its reflectance near 633 nm missed the measured one by 4 percentage points in the median, but by 19 to 28 in copper, TiN and AuAl₂, and in an earlier test by 38 in VN."}, "notes": ["The spectrum is that of independent particles, without local fields or spin–orbit coupling. The free electrons' damping isn't calculated, but taken as 0.1 eV. The transitions between bands are smeared by 0.1 eV, and their lifetimes, which would smooth peaks and dips, are left out.", "A reflectance is a flat surface's at normal incidence, and the colour is that of its mirror reflection in daylight. They and ε are means over polarisations. The film is free-standing and has that mean ε, and the sunlight is AM1.5G. The sphere is far smaller than the wavelength, and a value for a range is a mean over photon energy.", "The lowest plasmon is taken as the first energy at which ε₁ rises through zero with an ε₂ under 2, or under 5 if that zero is sharp. The strongest peak of energy loss can lie far higher. Over 8 eV ε₁ often grazes zero, so the plasmon can be many eV wide, and another zero could have counted. Its energy hasn't been tested against measurement."], "caution": "The crystal's structure or ground state is in some doubt; see the notes after the results.", "values": {"unscreened_plasma_energy_of_free_electrons_eV": 5.1, "least_unscreened_plasma_energy_over_polarisations_eV": 3.84, "polarisation_of_plasmon_and_onset": "along c", "lowest_plasmon_eV": 11.06, "interband_onset_eV": null, "reflectance_percent": {"450 nm": 63, "550 nm": 73, "633 nm": 74, "650 nm": 74}, "permittivity_at_633_nm": {"ε1": -16, "ε2": 14}, "interband_ε2": {"0.5 eV": 59, "0.75 eV": 43, "1 eV": 61, "1.25 eV": 37, "1.5 eV": 23, "2 eV": 13, "3 eV": 6.6, "5 eV": 3.1}, "plasmonic_quality_−ε1/ε2_at_633_nm": 1.1, "colour_CIELAB": {"L*": 88, "a*": -2, "b*": 8, "C*": 8}, "sunlight_absorbed_by_an_opaque_piece_percent": 27, "daylight_through_a_10_nm_film_percent": 33, "width_of_hyperbolic_range_eV": 0.0, "absorption_of_a_small_sphere_in_water_um2_per_um3": {"400 to 700 nm": 25, "700 to 1350 nm": 3.3}, "mean_interband_ε2_from_800_to_2500_nm": 43}, "structure": {"cell": {"a": 4.297, "b": 9.957, "c": 7.003}, "sites": [["Ca", "4c", 0, 0.0738, 0.25], ["Pd", "4c", 0, 0.7855, 0.25], ["Zn", "8f", 0, 0.362, 0.061]], "relaxed_in": "r²SCAN", "starting_structure": "a calculated one from the Alexandria database"}, "ground_state": {"method": "r²SCAN", "program": "dft", "energy_above_hull_meV_per_atom": 24, "magnetic_order": "none"}, "notes_on_the_results": {"notes": ["The free electrons' plasma energy is 5.10 eV (5.1 along a, 3.8 along b and 6.1 along c). The plasmon is given for light polarised along c, where the crystal conducts best. With the transitions between bands, the lowest plasmon lies at 11.06 eV, where that polarisation's ε₁ rises through zero and ε₂, with the free electrons' part, is 1.1.", "Up to 8 eV, the mean ε₂ of the transitions between bands has a local peak of 61 at 1.0 eV. For light polarised along c, the ε₂ of the transitions between bands is already over 1 at 0.3 eV, the lowest energy that is looked at, so no onset is given. A clear window, in which it stays under 1 just above the plasmon, is looked for only where the plasmon lies under 5 eV.", "At 633 nm, by axis, ε is −20 + 15i along a, −8.8 + 17i along b and −18 + 11i along c. Depending on the polarisation, it reflects 79% along a, 63% along b and 80% along c, a contrast of 17 points.", "The absorption of a small sphere of it in water has no strong, clear peak between 0.5 and 5 eV, but rises to 124 μm² per μm³ by 5 eV. The sphere's plasmon needs ε₁ near −3.5 and a small ε₂.", "From 7.15 eV to 7.84 eV, ε₁ is negative for one polarisation and positive for another, and that is the widest of several such stretches. But to count as hyperbolic it has to be larger in size than ε₂ in both, and no such range is 0.05 eV wide. Within that stretch it comes nearest at 7.62 eV, where ε is 0.53 + 3.1i along a, −0.51 + 2.9i along b and −0.04 + 2.5i along c.", "The remaining notes are on the crystal's structure and ground state.", "Another structure of this formula, one built by analogy with a form of CaPdCd₂, in space group Pnma, lies 14 meV per atom below the crystal."]}, "run_times": {"this_property": ["r²SCAN single point with independent-particle optics (8 atoms, 360 k-points, 118 bands, k·p interpolation between the k-points): 97 s on 4 vCPUs (AMD EPYC)."]}}